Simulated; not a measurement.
{"formula": "Ca2Ta2O6F", "space_group": "Fd-3m", "property": "band gap", "method": {"name": "HSE06, without phonons or spin–orbit coupling", "program": "dft", "known_error": "In our tests HSE06 and r²SCAN disagreed on which magnets are half-metals, as on Co₂MnSi and Co₂FeSi, and we have no test of one spin's gap against measurement."}, "notes": ["HSE06 exaggerates a metal's splitting of the spins, and can make a half-metal of one that really has no such gap, or no moments.", "The calculation keeps the crystal's symmetry, so it could miss a gap that needs orbitals or charges to order, or atoms to pair.", "Spin–orbit coupling, which is left out, can open a gap in a partly filled 4d or 5d shell.", "An atomic sphere holds only a third to three quarters of a 4d or 5d ion's spin.", "The remaining notes are on the crystal's structure and ground state.", "Without a U, r²SCAN can turn an insulating oxide or halide with moments into a metal.", "r²SCAN can give a metal moments that are too large, or that the real one lacks, and can choose the wrong order."], "caution": "Some of these results are doubtful; see the notes after them.", "structure": {"origin_choice": 2, "cell": {"a": 10.333}, "sites": [["Ca", "16c", 0, 0, 0], ["Ta", "16d", 0.5, 0.5, 0.5], ["O", "48f", 0.4166, 0.125, 0.125], ["F", "8a", 0.125, 0.125, 0.125]], "relaxed_in": "r²SCAN", "starting_structure": "a measured one from the Crystallography Open Database"}, "values": {"band_gap_eV": 0.0, "gap_of_one_spin_eV": 5.16, "sizes_of_the_largest_moments_within_atomic_spheres_μB": {"Ta": 0.16}}, "ground_state": {"method": "r²SCAN", "program": "dft", "energy_above_hull_meV_per_atom": 77, "band_gap_eV": 0.0, "band_gap_with_spin_orbit_eV": 0.0, "magnetic_order": "ferromagnetic"}, "notes_on_the_results": {"notes": ["The bands touch, cross or nearly do, so any gap is under 0.05 eV.", "The band edges aren't followed once the gap has closed, so how far the bands overlap or have crossed is unknown.", "It is a half-metal in HSE06: the minority spin has a gap of 5.16 eV, with the Fermi level about 5.0 eV above the gap's lower edge.", "HSE06's state is the lower of two that were found with the d or f orbitals filled differently, by 9 meV per atom.", "In r²SCAN it isn't a half-metal.", "The remaining notes are on the crystal's structure and ground state.", "The Ta ions lie on a symmetry axis and, by a rough count from the net moment, may have their d level partly filled, and no run started from a Jahn–Teller distortion that alternates from ion to ion. So r²SCAN could have missed a gap that needs such a distortion, or an order of the orbitals or charges."]}, "run_times": {"this_property": ["HSE06 single point (22 atoms, 4×4×4 k-mesh, spin-polarised): 1.7 min on 16 vCPUs (AMD EPYC).", "HSE06 single point (22 atoms, 4×4×4 k-mesh, spin-polarised): 3.0 min on 32 vCPUs (AMD EPYC).", "PBEsol+U single point, 3 runs (22 atoms, 2×2×2 k-mesh, spin-polarised): 6 to 11 s each on 4 vCPUs (AMD EPYC), summing to 28 s.", "PBEsol+U search for the lowest filling of the orbitals (22 atoms, 2×2×2 k-mesh, spin-polarised, light settings): 4.0 min on 4 vCPUs (AMD EPYC).", "PBEsol+U single point, 3 runs (22 atoms, 2×2×2 k-mesh, spin-polarised): 10 to 21 s each on 4 vCPUs (AMD EPYC), summing to 49 s.", "Together these used 2.4 vCPU-hours."]}}